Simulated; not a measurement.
{"material": "amorphous Si₈₀H₁₅C₅ at 2.215 g/cm³", "family": "covalent amorphous films", "design": {"base": "Si", "second": "C", "second_percent": 5, "third": "H", "third_percent": 15, "fourth": null, "fourth_percent": 0, "packing": 97}, "nominal_atomic_percent": {"C": 5.0, "H": 15.0, "Si": 80.0}, "method": "Learned potentials (NEPs) cooled 6 melts of about 112 atoms (starting temperature 2200 to 2400 K) at 5.2 to 300 K/ps, at the design's density. Of several coolings of each, the amorphous one of lowest energy was annealed by the learned potential PET-MAD. The amorphous ones were 6 from NEP89. r²SCAN+rVV10 then relaxed each glass's atoms at 0 K. Springs hindered gas molecules from forming while it was hot, and where there is Si they also hinder any O from bonding to C or H. The density is an input. So fast a quench leaves far more dangling bonds than a real film has, and the composition may really crystallise or unmix. VASP then calculated the cells in r²SCAN+rVV10 at one k-point, without spin. A cell counts as relaxed if no force is over 0.15 eV/Å. A learned potential proposes how the ions follow a strain or a field, and directions in which it slides are pinned. That can leave one cell's modulus a fifth too high. The moduli are Voigt's averages, an upper bound. Neighbours are counted within 0.4 Å of the sum of their covalent radii but not across four-membered rings, and their means are over the atoms other than hydrogen. The mean bond length averages each kind of bond's median, and leaves out bonds to hydrogen. The formation energy is from the elements' crystals and molecules, whose runs had their own cutoff and k-meshes, with no correction. The electrons' responses are plain r²SCAN's. The spectrum is of independent electrons on a finer mesh, with the empty bands raised by HSE06's shift. The index is at 633 nm, from ε∞ in a finite field, with that spectrum's dispersion. A defect's absorption can pull a cell's index below √ε∞.", "check_against_measurements": {"summary": "Against measurements on deposited films, at their measured densities, this method's mean error, and its root-mean-square error in a change, were: Young's modulus 15% high and 31% (9 cases, and 4 with no value); index 31% high and 76% (10 cases, and 7 with no value); dielectric constant κ 4% low and 23% (13 cases, and 1 with no value). Over amorphous materials of all sorts, they were 1% high and 2% for 50 bond lengths, and 1% high and 13% for 53 coordination numbers. The index did no better than predicting no change. No formation energy or thermal conductivity was compared.", "properties": {"Young's modulus": {"bar": "missed, with an error in a change of 31%, against a bar of 22% and 143% for predicting no change", "least_change_taken_as_resolved": "37%"}, "dielectric constant κ": {"bar": "missed, with an error in a change of 23%, against a bar of 15% and 40% for predicting no change", "least_change_taken_as_resolved": "27%"}, "mean bond length": {"bar": "missed, with an error in a change of 2.7% among films, against a bar of 2% and 22% for predicting no change", "least_change_taken_as_resolved": "4%"}, "mean coordination number": {"bar": "missed, with an error in a change of 13% (15% among films), against a bar of 10% and 69% for predicting no change", "least_change_taken_as_resolved": "17%"}}, "failed": {"refractive index": "an error in a change of 76%, against a bar of 3.5% and 18% for predicting no change"}}, "caution": "Some of these results are doubtful; see the notes after them.", "density_g_per_cm3": {"mean": 2.215, "standard_error": 0.0, "cells": 6}, "youngs_modulus_gpa": {"mean": 99.744, "standard_error": 1.243, "cells": 6}, "mean_coordination": {"mean": 3.984, "standard_error": 0.015, "cells": 6}, "mean_bond_length_angstrom": {"mean": 2.312, "standard_error": 0.005, "cells": 6}, "formation_energy_ev_per_atom": {"mean": 0.234, "standard_error": 0.005, "cells": 6}, "pressure_gpa": {"mean": 1.334, "standard_error": 0.3, "cells": 6}, "reuss_lower_bound_on_youngs_modulus_gpa": 97.666, "neighbours": {"C": {"C": {"number": 0.235, "median_distance_angstrom": 1.442}, "H": {"number": 1.176, "median_distance_angstrom": 1.096}, "Si": {"number": 2.441, "median_distance_angstrom": 1.901}}, "H": {"C": {"number": 0.4, "median_distance_angstrom": 1.096}, "Si": {"number": 0.63, "median_distance_angstrom": 1.495}}, "Si": {"C": {"number": 0.155, "median_distance_angstrom": 1.901}, "H": {"number": 0.118, "median_distance_angstrom": 1.495}, "Si": {"number": 3.72, "median_distance_angstrom": 2.35}}}, "notes_on_the_results": {"remarks": ["Cell 1 gave no response to a field. Its ε∞ was very uneven or far too large, as a level in the gap can make it, and is left out.", "Cell 2 gave no response to a field. Its ε∞ was very uneven or far too large, as a level in the gap can make it, and is left out.", "Cell 4 gave no response to a field. Its ε∞ was very uneven or far too large, as a level in the gap can make it, and is left out.", "The cells together hold free molecules, which a real film might lose: 2 CH4.", "HSE06's highest filled and lowest empty levels at Γ, which may be a defect's, lie 0.59, 0.42, 0.65, 0.56 eV apart in the cells. It puts the six levels on each side of the gap 0.35 eV further apart, on average, than r²SCAN does."]}, "run_times": ["melt and quenches on learned NEPs in LAMMPS, and an anneal on PET-MAD-S 1.6, 6 runs (110 to 115 atoms): 5,426 to 6,006 s each on 4 vCPUs (AMD EPYC).", "r²SCAN+rVV10 relaxation in VASP, 6 runs (110 to 115 atoms): 467 to 997 s each on 16 vCPUs (AMD EPYC, Intel Xeon).", "r²SCAN response to a field in VASP, 4 runs (110 to 115 atoms): 1,553 to 2,726 s each on 16 vCPUs (AMD EPYC).", "r²SCAN+rVV10 force constants in VASP, 4 runs (110 to 115 atoms): 657 to 1,282 s each on 16 vCPUs (AMD EPYC).", "r²SCAN+rVV10 elastic constants in VASP, 6 runs (110 to 115 atoms): 757 to 1,600 s each on 16 vCPUs (AMD EPYC, Intel Xeon).", "HSE06 levels in VASP, 4 runs (110 to 115 atoms): 99 to 153 s each on 16 vCPUs (AMD EPYC, Intel Xeon).", "r²SCAN optical spectrum in VASP, 4 runs (110 to 115 atoms): 728 to 1,212 s each on 16 vCPUs (AMD EPYC)."]}